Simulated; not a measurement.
{"formula": "MgIn4Sn4", "space_group": "I4/mmm", "property": "orbital make-up of the electronic states", "method": {"name": "r²SCAN, with Löwdin's projections of the states", "program": "our DFT code", "known_error": "In our tests on 61 crystals, our DFT code and VASP agreed within 0.05 eV on a centre and 1 point on a share nine times in ten, but another choice of orbitals often changes a share by 10 to 60% of itself, and typically moves a centre by 0.1 eV, or by 0.3 for an early metal's d and 0.7 for a metal's p."}, "notes": ["Our DFT code projects the states on free atoms' orbitals, made orthogonal by Löwdin's method, and our own script averages over energy, so counts and shares are approximate.", "A shell's centre is the mean energy of the middle 80% of its filled states, over all its element's atoms, and its marks are the means around their 10% and 90% points. Its count includes its share of the bonds, so a formally empty shell has one too.", "Energies are from the Fermi level, and states are counted down to −17 eV. A shell may have gaps between its marks, so its centre is a mean and needn't be a level. Weight in a distant band can pull a mark far out, and the centre too.", "Densities of states are of both spins, and are converged to about 5%, except beside narrow peaks and in dips. Those at the Fermi level are averaged over about 0.1 eV, so beside a steep edge they take in its tail.", "The rest of the states lies in shells that aren't named, such as most elements' outer s, or in no orbital, as between the atoms. Most metals' empty p shells aren't projected on, so their neighbours' counts and shares take in part of that weight.", "These states are calculated without spin–orbit coupling, which would split In 5p and Sn 5p.", "The remaining notes are on the crystal's structure and ground state.", "r²SCAN puts grey tin, the reference for Sn, about 0.1 eV per atom too far below white tin, the metal (against the real difference in Mehl et al., arXiv:2010.07168). So a metal's formation energy can be about 0.1 eV too high for each Sn atom, as our fit to measured intermetallics also finds, with a wide scatter. That changes its energy above the hull only where elemental Sn is a competing phase."], "values": {"filled_shells": {"In 5s": {"electrons_per_atom": 1.4, "centre_eV": -4.48, "lower_mark_eV": -8.5, "upper_mark_eV": -0.9}, "In 5p": {"electrons_per_atom": 1.7, "centre_eV": -3.9, "lower_mark_eV": -8.8, "upper_mark_eV": -0.7}, "Sn 5s": {"electrons_per_atom": 1.6, "centre_eV": -6.59, "lower_mark_eV": -9.7, "upper_mark_eV": -1.9}, "Sn 5p": {"electrons_per_atom": 2.5, "centre_eV": -3.08, "lower_mark_eV": -7.5, "upper_mark_eV": -0.5}}, "states_at_the_fermi_level_per_eV_per_atom": 0.45, "mean_states_per_eV_per_atom_in_ranges_from_the_fermi_level": {"−1.5 to 0 eV": 0.46, "−0.3 to 0 eV": 0.45, "0 to 0.3 eV": 0.47, "0 to 1.5 eV": 0.48}, "shares_at_the_fermi_level_percent": {"Sn 5p": 45, "In 5p": 26, "In 5s": 13, "Sn 5s": 8, "the rest": 7}, "states_at_the_fermi_level_per_eV_per_atom_of_its_element": {"In 5s": 0.14, "In 5p": 0.26, "Sn 5s": 0.085, "Sn 5p": 0.45}}, "structure": {"cell": {"a": 10.344, "c": 4.401}, "sites": [["Mg", "2a", 0, 0, 0], ["In", "8i", 0.3296, 0, 0], ["Sn", "8h", 0.341, 0.341, 0]], "relaxed_in": "r²SCAN", "starting_structure": "a calculated one from the Alexandria database"}, "ground_state": {"method": "r²SCAN", "program": "our DFT code", "energy_above_hull_meV_per_atom": 118, "magnetic_order": "none"}, "notes_on_the_results": {"notes": ["Within 1.5 eV of the Fermi level the density of states, per eV and atom and averaged over about 0.1 eV, is highest (0.52) at +1.05 eV. Within 1.5 eV of the Fermi level it is lowest (0.43) at −0.30 eV."]}, "run_times": {"this_property": ["Our DFT code, r²SCAN single point with density of states (9 atoms, 9×9×9 k-mesh, 16×16×16 k-mesh for the density of states): 35 s on 16 vCPUs (AMD EPYC)."]}}